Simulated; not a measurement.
{"formula": "ZnBeTe2", "space_group": "Pmn2_1", "property": "point defect", "of": {"defect": "Te vacancy", "site": ["Te", "2a", 0, 0.8625, 0.229]}, "method": {"name": "r²SCAN+rVV10 supercell at one k-point, searched from several starting structures in PBEsol, corrected for its size, and set against HSE06's band edges", "program": "VASP 6.6.1, with our DFT code for the band edges and the permittivity, and pydefect 0.10.1 for the correction", "known_error": "Seven anion vacancies' levels were 0.6 eV from measured ones on average; formation energies were 0.5 eV off for Schottky and Frenkel pairs, nearly all in halides, and a like calculation of neutral oxygen vacancies was 0.8 eV off."}, "notes": ["Charges from +2 to −4 were calculated, in a supercell of 48 atoms whose images lie 10.2 Å apart. There, at one mean-value k-point, away from Γ, VASP relaxed 21 defect structures with PBEsol, and then, with r²SCAN+rVV10, the best at each charge that the defect held. A relaxation stops, often at its first step in the second functional, once it is predicted to gain under 4 meV more in the first or 8 meV in the second, and that gain is counted. One that runs out of steps may have up to 50 meV left. The size correction (after Kumagai and Oba) uses a static permittivity of 9.2 to 9.4 by axis. Of two sites it is on the one that is lowest at a charge of +2, by 0.24 eV in PBEsol. Its other charges were started only there, and on another site its levels may differ.", "The remaining notes are on the crystal's structure and ground state.", "The gap in r²SCAN+rVV10 is typically 20 to 30% too narrow, by our tests.", "With spin–orbit coupling a gap in r²SCAN+rVV10 is usually too narrow, so it needn't be nearer the real one than the gap without."], "caution": "Some of these results are doubtful; see the notes after them.", "values": {"host_band_gap_eV": 2.63, "stable_charges": [2, 0, -2], "further_charges_may_be_stable": true, "transition_levels": [{"charges": "+2/0", "above_valence_band_eV": 0.63, "below_conduction_band_eV": 1.99}, {"charges": "0/-2", "above_valence_band_eV": 1.56, "below_conduction_band_eV": 1.06}], "formation_energy_with_fermi_level_at_valence_band_top_eV": {"+2": 1.39, "+1": 2.42, "0": 2.66, "-1": 4.28, "-2": 5.78}, "formation_energy_with_fermi_level_in_mid_gap_eV": 2.66, "growth_for_these_energies": {"favours_the_defect": "most", "chemical_potentials_from_elements_at_0_K_eV": {"Te": -0.92}, "in_equilibrium_with": ["the phases into which the crystal would decompose, in its place", "elemental Be", "solid BeTe from the Materials Project"]}, "opposite_growth": {"chemical_potentials_from_elements_at_0_K_eV": {"Te": 0.0}, "in_equilibrium_with": ["the phases into which the crystal would decompose, in its place", "elemental Te"], "adds_to_formation_energy_eV": 0.92}, "capture_of_a_carrier": {"charge_before": -2, "captures": "hole", "zero_phonon_line_eV": 1.5, "relaxation_energy_eV": 0.42, "mean_phonon_energy_meV": 23, "huang_rhys_factor": null, "classical_barrier_to_nonradiative_capture_eV": 0.69, "emission_peak_if_radiative_eV": 1.08, "emission_width_at_300_K_eV": 0.36}}, "structure": {"cell": {"a": 4.134, "b": 8.298, "c": 5.859}, "sites": [["Zn", "2a", 0, 0.1342, 0], ["Be", "2a", 0, 0.6169, 0.0014], ["Te", "2a", 0, 0.3887, 0.2672], ["Te", "2a", 0, 0.8625, 0.229]], "relaxed_in": "r²SCAN+rVV10", "starting_structure": "a calculated one from the Alexandria database"}, "ground_state": {"method": "r²SCAN+rVV10", "program": "our DFT code", "energy_above_hull_meV_per_atom": 13, "magnetic_order": "none"}, "notes_on_the_results": {"notes": ["Aligned by the mean electrostatic potential, HSE06's valence-band top lies 0.27 eV below r²SCAN+rVV10's, and its conduction-band bottom 0.17 eV above r²SCAN+rVV10's, whose gap is 2.19 eV with the supercell's settings. These values leave out spin–orbit coupling, which narrows the ground state's gap by 0.25 eV. Unless it is said below, a deep level stays put while those edges move, so its depth changes by that edge's shift.", "The level (+2/0) takes more than one electron at once (negative U), and there the charge +1 lies 0.40 eV higher. The level (0/−2) takes more than one electron at once, but there the charge −1 lies 0.06 eV higher, so near that a negative U isn't shown.", "At a charge of +2, its nearest Be (at first 2.44 Å away) moves about 0.55 Å outwards, and its 3 nearest Zn (at first 2.61 Å away) move about 0.5 Å outwards. At a charge of 0, its nearest Be (at first 2.44 Å away) moves about 0.4 Å outwards, and its 3 nearest Zn (at first 2.61 Å away) move by up to 0.4 Å outwards and 0.8 Å inwards. At a charge of −2, one Zn atom nearby moves 1.7 Å towards the site, and then has 1 Be at 2.31 Å and 1 Zn at 2.80 Å, while one other Zn atom moves 1.3 Å towards the site. At a charge of −3, with one unpaired electron and 60% of the atoms' spin on three Zn, one Zn atom nearby moves 2.5 Å, into the empty site, and then has 1 Be at 2.17 Å and 2 Zn at 2.43 Å.", "At a charge of −4 it or the atoms near it can rearrange, but the best such structure that was found misses being stable by 0.21 eV where it comes nearest: one Zn atom nearby moves 2.1 Å towards the site, and then has 1 Be at 2.32 Å, 2 Zn at 2.43 to 2.47 Å and 1 Te at 2.77 Å, while one other Zn atom moves 1.6 Å towards the site.", "These energies put the crystal 13 meV per atom above its competing phases of other formulas, which is within the functional's error, so it is taken as level with them, which narrows the chemical potentials' range or fixes them.", "At a charge of −2 the defect can capture a hole from the valence-band top, which frees 1.50 eV. The atoms then move, by 11.8 amu^½ Å in mass-weighted distance, and give 0.42 eV to phonons, so the emission peaks at 1.08 eV. Of that relaxation, 0.05 eV is the correction for the cell's size, mostly for the ions' polarisation beyond it. The motion and its forces are only those within the cell. By the forces that set off that motion, the phonons' mean energy is 23 meV, and so the Huang–Rhys factor is 19. That makes the band 0.23 eV wide at half its height in the cold, and 0.36 eV at 300 K. The two states' parabolas cross 0.69 eV up, which is the classical barrier to capture without light. Any error in HSE06's gap passes into these energies. This capture is at the level (−1/−2), 1.50 eV above the valence-band top and 1.12 eV below the conduction-band bottom. That isn't among the levels above, since the state at a charge of −1 misses being stable by 0.06 eV where it comes nearest. In that state, with one unpaired electron and 56% of the atoms' spin on three Zn, one Zn atom nearby moves 1.4 Å towards the site, and then has 2 Zn at 2.53 to 2.56 Å and 1 Te at 2.84 Å. Stiff modes rule the phonons' mean energy, and far softer ones the atoms' motion, so that Huang–Rhys factor can't be trusted. In our tests in GaN, this method's emission peaks were 0.15 to 0.9 eV too low.", "At a charge of −3 the defect has more electrons than its kind usually holds. The extra electrons may be trapped on the host's atoms beside it, and no run shows whether they would be lower if trapped far away.", "A charge more negative than −2 would be unusual for this defect, and isn't counted. With the Fermi level at the conduction-band bottom, Zn on Te's site and a distant vacancy of Zn together cost 1.1 eV less, so there this vacancy may turn into such a pair. Whether a charge more negative than −2 is stable isn't known, since that turns on an energy that this method can't give.", "These numbers aren't settled, and are only for information. With the Fermi level at the valence-band top, the formation energy came out at 8.34 eV at a charge of −3 and 11.18 eV at −4. Counted from the valence-band top, the runs put the level (−2/−3) at 2.55 eV.", "At a charge of −3 it has in effect become Zn on Te's site beside a vacancy of Zn. No barrier to that change was calculated, so a plain vacancy may persist, with other levels. Only the nearest neighbours are listed, so longer bonds may be left out. HSE06 often makes so wide a gap too narrow, by a few tenths of an eV or, in the widest, by over 2 eV, so levels may lie further from one edge or both than is given, and one just inside the true gap may be missed. The edges' error also passes into the formation energies of charged states, and of those with a shallow or localised carrier."]}, "run_times": {"this_property": ["Our DFT code, r²SCAN single point, 2 runs (8 atoms): 7 s (48 k-points) and 15 s (210 k-points) on 4 vCPUs (AMD EPYC).", "Our DFT code, r²SCAN single point with band energies, 2 runs (8 atoms, 48 k-points): 13 s (bands at 18 k-points) and 26 s (bands at 87 k-points) on 4 vCPUs (AMD EPYC).", "Our DFT code, HSE06 single point with band energies (8 atoms, 64 k-points, bands at 1 k-point): 46 s on 16 vCPUs (Intel Xeon).", "Our DFT code, r²SCAN single point with band energies (8 atoms, 108 k-points, bands at 4 k-points): 11 s on 4 vCPUs (Intel Xeon).", "Our DFT code, r²SCAN DFPT Γ-point phonons, permittivity and Born charges with their ground state (8 atoms, 80 k-points, 350-point k-mesh for the density and further k-points of its own for the field's response): 74 s on 16 vCPUs (Intel Xeon).", "pydefect, finite-size charge corrections, 25 runs: 2 to 3 s each on 4 vCPUs (AMD EPYC), summing to 62 s.", "Its runs, timed or not, include those on the perfect crystal, and any on an element, but not those behind its hull of competing phases."]}}